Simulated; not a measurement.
{"formula": "NiIr", "space_group": "P4/nmm", "property": "magnetic ordering temperature, exchange couplings and magnons", "method": {"name": "r²SCAN linear response, with a classical Monte Carlo", "program": "The DFT code and UppASD 6.0.2"}, "notes": ["The spins are turned slightly, with all the electrons free to relax, and the energy is mapped on E = −Σ J e·e over pairs of unit vectors, so a positive J favours parallel spins.", "The Curie–Weiss temperature is much rougher than an ordering temperature, and can have the wrong sign where couplings compete.", "A coupling's neighbours are the number of such pairs that an atom of its first site has, on average.", "The values leave out spin–orbit coupling.", "The remaining notes are on the crystal's structure and ground state.", "r²SCAN can give a metal moments that are too large, or that the real one lacks, and can choose the wrong order."], "caution": "Some of these results are doubtful; see the notes after them.", "structure": {"origin_choice": 2, "cell": {"a": 2.674, "c": 7.014}, "sites": [["Ni", "2c", 0.25, 0.25, 0.1142], ["Ir", "2c", 0.25, 0.25, 0.6346]], "relaxed_in": "r²SCAN", "starting_structure": "a calculated one from the Alexandria database"}, "values": {"neel_temperature_K": 428, "mean_field_temperature_K": 570, "curie_weiss_temperature_K": 484, "model_keeps_the_order": true, "magnon_bandwidth_meV": 497, "fastest_magnon_speed_km_per_s": 31, "mean_spins_with_what_they_induce_μB": {"Ni": 0.9}, "chief_couplings": [{"pair": "Ni–Ni", "distance_Å": 2.48, "neighbours": 4, "spins": "parallel", "J_meV": 12.5}, {"pair": "Ni–Ni", "distance_Å": 2.67, "neighbours": 4, "spins": "parallel", "J_meV": 21.4}, {"pair": "Ni–Ni", "distance_Å": 3.78, "neighbours": 4, "spins": "parallel", "J_meV": 0.02}, {"pair": "Ni–Ni", "distance_Å": 4.52, "neighbours": 8, "spins": "parallel", "J_meV": -1.9}, {"pair": "Ni–Ni", "distance_Å": 5.35, "neighbours": 4, "spins": "parallel", "J_meV": 3.5}, {"pair": "Ni–Ni", "distance_Å": 6.87, "neighbours": 8, "spins": "opposed", "J_meV": 0.6}, {"pair": "Ni–Ni", "distance_Å": 7.84, "neighbours": 4, "spins": "opposed", "J_meV": -4.8}]}, "ground_state": {"method": "r²SCAN", "program": "dft", "energy_above_hull_meV_per_atom": 70, "magnetic_order": "antiferromagnetic"}, "notes_on_the_results": {"notes": ["In this calculation it is a metal. The moment on Ir (0.23 μB) counts as induced, and not as a spin. Induced moments are by Hirshfeld's partitioning.", "All of one atom's couplings add up to: Ni +147 meV. In such a sum each counts as positive where it favours this order. The model fades them out between 12 and 24 Å, and each sum is of the faded ones, though the chief couplings are given whole. In the model, parallel spins lie 11 meV per spin above this order, with the structure held.", "In the model this order is stable against every small turn, so no spiral, canting or other order lies lower.", "Moments this small change their size as they turn, which the model leaves out, so the temperatures may be wrong by a factor of two or more.", "The magnons are from linear spin-wave theory without anisotropy. The long waves' speed in the slowest direction couldn't be settled. The higher magnons would be broadened by the electrons' spin flips. The model holds these small moments at a fixed size, so its magnons may be far off.", "The response is on a k-mesh of 972 points, with a smearing of 0.1 eV.", "A metal's distant couplings converge slowly. In our test on 142 metals of up to 16 atoms, by the force theorem, a k-mesh 1.5 times as fine, with the couplings faded out by 36 Å, changed the mean-field temperature by a median 1%. It changed those stiffnesses and magnon speeds that we would give as values by a median 3%, and one in ten by over 14%, and it reversed the order's stability against small turns in 9 of the metals.", "The remaining notes are on the crystal's structure and ground state.", "The crystal lies 70 meV per atom above another structure of this formula, one from Alexandria in space group I4_1/amd."]}, "run_times": {"this_property": ["r²SCAN single point (8 atoms, 144 k-points, spin-polarised, light settings): 9 s on 4 vCPUs (Intel Xeon).", "r²SCAN single point with exchange couplings (8 atoms, 972 k-points, spin-polarised): 5.3 min on 8 vCPUs (Intel Xeon).", "UppASD, classical Heisenberg Monte Carlo temperature scan with the model's ground state and spin waves (4 spins and 4,716 couplings per cell, supercells of some thousands of spins): 16 min on 4 vCPUs (AMD EPYC).", "Together these used 1.8 vCPU-hours."]}}